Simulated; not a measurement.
{"formula": "Co5ZnGe3", "space_group": "P6_3/mcm", "property": "electric field gradients and quadrupole couplings", "method": {"name": "r²SCAN", "program": "dft", "known_error": "In our tests on 74 crystals, none a known magnet or with a U, 83 quadrupole couplings lay typically 10% from the measured ones, but small ones can be far off, and in four salts with nearly degenerate d orbitals Fe's Mössbauer splittings were mostly 1.6 to 3 times too large."}, "notes": ["The gradients are for atoms at rest. Vzz is the tensor's principal value of largest size. A coupling is the size of eQVzz/h, for the isotope's tabulated quadrupole moment Q (Stone, IAEA, INDC(NDS)-0833, 2021). A site's number counts its element's sites in the structure's order.", "The gradients are those of the magnetic state, whose order, uneven filling of the orbitals or slight distortion can give a site a gradient or an asymmetry that the structure's symmetry forbids. Where it makes a site's atoms differ, the largest is given. An NQR line leaves out the hyperfine field of that order, which would split it.", "The remaining notes are on the crystal's structure and ground state.", "r²SCAN puts the magnetic metals Cr, Fe and Co too low in energy beside many of their compounds, so one that has been made can seem unstable, most of all where that element is among its competing phases.", "r²SCAN can give a metal moments that are too large, or that the real one lacks, and can choose the wrong order."], "caution": "Some of these results are doubtful; see the notes after them.", "structure": {"cell": {"a": 7.054, "c": 4.922}, "sites": [["Co", "4d", "1/3", "2/3", 0], ["Co", "6g", 0.2985, 0, 0.25], ["Zn", "2b", 0, 0, 0], ["Ge", "6g", 0.6283, 0, 0.25]], "relaxed_in": "r²SCAN", "starting_structure": "a calculated one from the Alexandria database"}, "values": {"sites": {"Co1": {"Vzz_1e21_V_per_m2": -0.88, "asymmetry": 0.0, "Vzz_axis": "along c (towards a neighbouring Co)", "isotope": "59Co", "quadrupole_coupling_size_MHz": 8.89, "highest_NQR_line_MHz": 1.9}, "Co2": {"Vzz_1e21_V_per_m2": -1.68, "asymmetry": 0.48, "Vzz_axis": "at right angles to c (towards a neighbouring Ge)", "isotope": "59Co", "quadrupole_coupling_size_MHz": 17.1, "highest_NQR_line_MHz": 3.58}, "Zn": {"Vzz_1e21_V_per_m2": -1.48, "asymmetry": 0.0, "isotope": "67Zn", "quadrupole_coupling_size_MHz": 4.36, "highest_NQR_line_MHz": 1.31}, "Ge": {"Vzz_1e21_V_per_m2": 5.83, "asymmetry": 0.11, "isotope": "73Ge", "quadrupole_coupling_size_MHz": 27.7, "highest_NQR_line_MHz": 4.6}}}, "ground_state": {"method": "r²SCAN", "program": "dft", "energy_above_hull_meV_per_atom": 103, "magnetic_order": "ferromagnetic"}, "notes_on_the_results": {"notes": ["At Co2, a coarser mesh of k-points changes the gradient by 8%.", "By Löwdin's projections, Co1's d orbitals hold 7.85 electrons, and dxy + dx²−y² − (dxz + dyz)/2 − dz² is +0.06, with z along the axis of Vzz; Co2's d orbitals hold 8.12 electrons, and dxy + dx²−y² − (dxz + dyz)/2 − dz² is −0.06, with z along the axis of Vzz. These counts move charge from anions to cations, so they compare only between sites with like neighbours, and to about 0.03 electron. A positive imbalance makes Vzz more positive, but uneven p orbitals, which aren't counted, often outweigh it.", "At Zn and Ge, a coarser mesh of k-points may change the gradient by up to a quarter, or by 0.04 × 10²¹ V/m² where it is small."]}, "run_times": {"this_property": ["r²SCAN single point with electric field gradients, 2 runs (18 atoms, spin-polarised): 44 s (1,053 k-points) and 66 s (490 k-points) on 16 vCPUs.", "r²SCAN single point (18 atoms, 490 k-points, spin-polarised): 1.9 min on 16 vCPUs (Intel Xeon).", "Together these used 61 vCPU-minutes."]}}